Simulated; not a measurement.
{"formula": "Hg2Pt3O8", "space_group": "R-3m", "property": "relaxed structure and formation energy", "method": {"name": "r²SCAN", "program": "our DFT code", "known_error": "On oxides and halides in our tests, it missed measured formation enthalpies by 0.07 eV per atom and volumes by 1% on average. Its competing phases and elements may have used any of our builds. Put on one zero, their energies agreed within 0.13 meV per atom in nine of ten, but about one magnetic run in fifty ended in another state."}, "notes": ["A learned potential took the relaxation's first steps, and DFT finished it. No distortion of lower symmetry was looked for, except any that an order of spins or orbitals brings, so the crystal may be unstable against one.", "The values with spin–orbit coupling rest on a further run, with no atom moved. All the others leave it out. In our tests on six compounds, our DFT code and VASP differed by 0.01 eV per atom on average in the coupling's effect on the formation energy.", "The hull is built from a list of measured and predicted phases of these elements, in the same method. Most of those were relaxed by a learned potential and then loosely by DFT, which in a few left the potential's cell as it was.", "In our tests the cohesive energies of 22 transition metals missed by 0.4 eV per atom on average, and a compound carries its elements' errors in proportion.", "A label such as O1 counts that element's sites, in the structure's order.", "The formation energy is relative to solid Hg, fcc Pt and O₂ molecules."], "caution": "Some of these results are doubtful; see the notes after them.", "values": {"formation_energy_eV_per_atom": -0.571, "energy_above_hull_meV_per_atom": 0, "cohesive_energy_eV_per_atom": 3.7, "band_gap_eV": 1.02, "gap_is_direct": true, "least_direct_gap_eV": 1.02, "density_g_per_cm3": 10.63, "volume_Å3_per_atom": 13.4, "magnetic_order": "none", "formation_energy_with_spin_orbit_eV_per_atom": -0.587, "band_gap_with_spin_orbit_eV": 0.99, "least_direct_gap_with_spin_orbit_eV": 0.99, "dimensions_of_bonding": 3, "is_polar": false, "nearest_neighbours_Å": {"Pt–O": 2.02, "Hg–O": 2.31}, "neighbours": {"Hg": "6 O (3 at 2.31 and 3 at 2.46 Å) [distorted HgO₆ trigonal prism]", "Pt": "6 O (4 at 2.02 and 2 at 2.03 Å) [PtO₆ octahedron, angles 80 to 100°]", "O1": "3 Pt at 2.03 Å", "O2": "2 Pt at 2.02 Å (100° apart) and 2 Hg at 2.31 and 2.46 Å"}, "shortest_distances_of_other_pairs_Å": {"Pt–Pt": 3.1, "Hg–Pt": 3.47, "Hg–Hg": 3.65}, "lowest_mixture_of_other_formulas": [{"formula": "Hg2Pt2O7", "space_group": "Fd-3m", "share_of_atoms": 0.508, "formation_energy_eV_per_atom": -0.521, "structure_is_from": "the Materials Project"}, {"formula": "HgPt3O6", "space_group": "Cmmm", "share_of_atoms": 0.462, "formation_energy_eV_per_atom": -0.631, "structure_is_by_analogy": true}, {"formula": "HgO", "space_group": "Pnma", "share_of_atoms": 0.031, "formation_energy_eV_per_atom": -0.403, "structure_is_from": "the Materials Project"}], "energy_above_that_mixture_meV_per_atom": -3}, "structure": {"cell": {"a": 6.202, "c": 15.686}, "sites": [["Hg", "6c", 0, 0, 0.3564], ["Pt", "9d", 0.5, 0, 0.5], ["O", "6c", 0, 0, 0.1053], ["O", "18h", 0.147, 0.853, 0.2364]], "relaxed_in": "r²SCAN", "before_relaxation": {"source": "a guess, made by putting other elements into another crystal's structure, and relaxing or resizing it with learned potentials", "space_group": "R-3m", "cell": {"a": 6.197, "c": 15.712}, "sites": [["Hg", "6c", 0, 0, 0.3561], ["Pt", "9d", 0.5, 0, 0.5], ["O", "6c", 0, 0, 0.1048], ["O", "18h", 0.1467, 0.8533, 0.2367]]}}, "notes_on_the_results": {"notes": ["Through its 6 O, Hg shares edges with 3 Hg and 3 Pt, and corners with 6 Pt. Through its 6 O, Pt shares edges with 2 Hg and 4 Pt, and corners with 4 Hg.", "Another structure of this formula, one from Alexandria in space group C2/m, lies 19 meV per atom above the crystal.", "The relaxed crystal is itself among the listed phases, one built by analogy with a form of Ca₂Pt₃O₈.", "No moments survive from a start with parallel spins.", "The band gap is direct, at Γ.", "In our tests on compounds of Rh, Ir, Pd, Pt or Au with oxygen or a halogen, so narrow a gap in r²SCAN was typically 45 to 65% narrower than HSE06's, which may itself be too wide."]}, "run_times": {"relaxation_and_ground_state": ["The learned potential PET-MAD, first guess at the structure, which DFT may not use (13 atoms): 11 s on 4 vCPUs (AMD EPYC).", "Our DFT code, r²SCAN single point, 2 runs (13 atoms): 9 s (50 k-points) and 24 s (4×4×4 k-mesh, spin-polarised) on 4 vCPUs (Intel Xeon).", "Our DFT code, r²SCAN relaxation (13 atoms, 4×4×4 k-mesh, 7 steps): 12 s on 4 vCPUs (AMD EPYC).", "Our DFT code, r²SCAN relaxation (13 atoms, 6×6×6 k-mesh, 2 steps): 8 s on 16 vCPUs (AMD EPYC).", "Our DFT code, r²SCAN single point with band energies, 2 runs (13 atoms, 4×4×4 k-mesh): 5 s (bands at 3 k-points) and 10 s (bands at 60 k-points) on 4 vCPUs (AMD EPYC).", "Our DFT code, r²SCAN+SOC single point with band energies (13 atoms, 50 k-points, bands at 8 k-points): 7 s on 16 vCPUs (Intel Xeon).", "Together these used 8.7 vCPU-minutes."]}}